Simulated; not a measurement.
{"formula": "Tl(NH3)2Cl", "space_group": "C2/c", "property": "band gap", "method": {"name": "HSE06, without phonons or spin–orbit coupling, but for the values that name the coupling", "program": "dft"}, "notes": ["The change that spin–orbit coupling makes to the gap is from HSE06 made self-consistent with it.", "In our tests on five halides of Tl or Pb, HSE06's gap with the coupling was 0.4 to 1.0 eV narrower than the measured one.", "Coordinates of k are in the reciprocal axes of the conventional cell."], "structure": {"cell": {"a": 9.561, "b": 8.851, "c": 5.827, "beta": 84}, "sites": [["Tl", "4e", 0, 0.1604, 0.25], ["N", "8f", 0.1823, 0.3765, 0.1951], ["H", "8f", 0.134, 0.5233, 0.7388], ["H", "8f", 0.212, 0.3799, 0.0229], ["H", "8f", 0.2295, 0.1364, 0.7231], ["Cl", "4e", 0, 0.7111, 0.25]], "relaxed_in": "r²SCAN+rVV10", "starting_structure": "a calculated one from the Alexandria database"}, "values": {"band_gap_eV": 4.38, "gap_type": "direct", "valence_top_at": "zone-boundary point k = (1, 0, 0)", "conduction_bottom_at": "zone-boundary point k = (1, 0, 0)", "least_direct_gap_eV": 4.38, "band_gap_with_spin_orbit_eV": 4.26, "least_direct_gap_with_spin_orbit_eV": 4.26}, "ground_state": {"method": "r²SCAN+rVV10", "program": "dft", "energy_above_hull_meV_per_atom": 9, "band_gap_eV": 3.76, "band_gap_with_spin_orbit_eV": 3.64, "magnetic_order": "none"}, "notes_on_the_results": {"on_the_method": {"known_error": "In our tests on ten ionic halides to which it gave 4 to 6 eV, HSE06 was 1.1 to 2.6 eV narrower than the measured band gap."}}, "run_times": {"this_property": ["HSE06 single point with band energies, 2 runs (20 atoms): 9 s (30 k-points, bands at 4 k-points) and 10 s (16 k-points, bands at 2 k-points) on 16 vCPUs.", "HSE06+SOC single point with band energies (20 atoms, 16 k-points, bands at 2 k-points): 57 s on 16 vCPUs (Intel Xeon).", "Together these used 20 vCPU-minutes."]}}